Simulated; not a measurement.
{"film": "amorphous InGaZnO₄ (cooled at 3 K/ps)", "defect": "none", "method": "Plane-wave PAW DFT in VASP 6.6.1, with the potentials In_d, Ga_d_GW, Zn, O and H, at 450 eV, in a periodic amorphous cell of about 72 metal atoms, made self-consistent at the one k-point (¼, ¼, ¼). Each run begins with a rough one in PBEsol, which in a charged cell gives a BRMIX warning, as it starts from neutral atoms. Every run is a single point at a structure that r²SCAN relaxed in our DFT code, in a cell that a learned potential had quenched. r²SCAN and LAK are meta-GGAs, and HSE06 is a screened hybrid. A quadrupole coupling, as NMR sees it, is C_Q = eQV_zz/h, where V_zz is the largest principal value in size of the electric field gradient at the nucleus, with the atoms at rest and no spin. η is that tensor's asymmetry, from 0 to 1, and near 1 the sign of C_Q means little. Q is 2.85783 for ²H, −25.58 for ¹⁷O, 772 for ¹¹⁵In, 107 for ⁷¹Ga and 122 for ⁶⁷Zn, in mb (Pyykkö, Mol. Phys. 116, 1328, 2018), the last good to 8%. The cores are frozen, so their polarisation is left out. Semicore r²SCAN frees the s and p shells under the metals' d shells, with their _sv_GW potentials at 520 eV. In, Ga and Zn count as bonded to O within 2.65, 2.35 and 2.5 Å, and to H within 2.45, 2.2 and 2.25, and H to O within 1.3.", "film's_making": "The film is modelled by 8 cubic, periodic and stoichiometric cells of 168 atoms, with no surface and no hydrogen of their own. A learned potential cooled each from a melt, at 3 K/ps from 1,900 to 700 K, at no pressure. r²SCAN relaxed the cells to zero pressure, though a cube keeps a shear stress of about 1 GPa, and aged them: it put a vacancy (neutral, and +2) or a proton at each O, or a hydride beside each metal atom, relaxed, undid that and relaxed again, and kept any form that was over 0.04 eV lower with no O–O or metal–metal bond. A wider search can still find lower ones. A sputtered or ALD film isn't made so, and its structure may differ.", "known_errors": "Against PySCF's r²SCAN with all electrons in 11 small molecules, the gradients at In, Ga and Zn were on average 10 to 12% too small with the usual potentials, and 2 to 4% with semicore ones, which free the next s and p shells. With either they were about 4% too small at O, and 3% too large at H. In four cells of amorphous InGaZnO₄, semicore potentials raised In's by 10%, Ga's by 9% and Zn's by 4%. No value here is corrected for that. In five defects' cells with the usual potentials, a cutoff of 600 eV or four k-points moved an element's in r²SCAN by under 1% on average. No larger cell was tried, and no second code has repeated a film.", "lab_check": "Against seven measured couplings of Zn, Ga and O in crystalline oxides and hydroxides, r²SCAN's median miss was 20%, which misses our bar of 15%, LAK's 20% and HSE06's 18%. r²SCAN's were 20 to 26% too small at three Ga, 43% at the one Zn, and up to 17% too large at three O. With semicore potentials, which we tried afterwards, its median miss was 18%. We found none at In or H, or in a film.", "series": "Quadrupole couplings: perfect cells of amorphous InGaZnO₄ (cooled at 3 K/ps)", "cell": {"name": "cell 8", "atoms": "In24 Ga24 Zn24 O96", "side_Å": 12.8, "film's_density_g/cm³": 5.88}, "¹¹⁵In": {"columns": "the atom (and its neighbours), its shortest and longest bonds in Å, C_Q in MHz in r²SCAN, LAK, HSE06 and semicore r²SCAN, and η in r²SCAN", "rows": ["0 (5 O) 2.08 2.28 -140 -140 -147 -149 0.55", "1 (6 O) 2.04 2.54 365 362 383 397 0.32", "2 (5 O) 2.05 2.27 384 379 400 409 0.26", "3 (5 O) 2.02 2.18 352 346 370 383 0.69", "4 (6 O) 2.01 2.29 -306 -303 -322 -323 0.20", "5 (6 O) 2.09 2.63 -244 -240 -259 -268 0.76", "6 (6 O) 2.10 2.31 -267 -266 -283 -292 0.88", "7 (5 O) 2.05 2.30 302 -299 -320 332 0.99", "8 (6 O) 2.14 2.29 135 134 143 148 0.51", "9 (6 O) 2.09 2.29 -241 -239 -255 -261 0.29", "10 (6 O) 2.11 2.57 202 202 213 221 0.44", "11 (5 O) 2.08 2.18 216 215 227 239 0.57", "12 (6 O) 1.99 2.52 -365 -363 -383 -375 0.31", "13 (6 O) 2.09 2.22 -156 -155 -164 -167 0.85", "14 (6 O) 2.10 2.29 -261 -259 -277 -281 0.31", "15 (5 O) 2.07 2.26 151 148 159 -172 0.94", "16 (6 O) 2.09 2.29 121 118 128 138 0.77", "17 (6 O) 2.11 2.45 229 228 241 243 0.46", "18 (6 O) 2.10 2.35 -225 -224 -237 -236 0.30", "19 (5 O) 2.03 2.30 -267 -266 -284 -289 0.46", "20 (5 O) 2.09 2.19 159 157 166 174 0.90", "21 (6 O) 2.17 2.45 -130 -129 -136 -159 0.42", "22 (5 O) 2.08 2.21 91 90 95 111 0.07", "23 (6 O) 2.13 2.33 -145 -143 -153 -155 0.58"], "mean_size_of_C_Q_MHz": {"all": {"r²SCAN": 227, "LAK": 225, "HSE06": 239, "semicore r²SCAN": 247}, "the 9 with 5 O": {"r²SCAN": 229, "LAK": 227, "HSE06": 241, "semicore r²SCAN": 251}, "the 15 with 6 O": {"r²SCAN": 226, "LAK": 224, "HSE06": 238, "semicore r²SCAN": 244}}}, "⁷¹Ga": {"columns": "the atom (and its neighbours), its shortest and longest bonds in Å, C_Q in MHz in r²SCAN, LAK, HSE06 and semicore r²SCAN, and η in r²SCAN", "rows": ["24 (5 O) 1.89 1.99 4.3 4.3 4.4 4.1 0.30", "25 (5 O) 1.88 2.05 25.5 25.8 26.6 27.6 0.21", "26 (6 O) 1.88 2.26 -11.8 -11.8 -12.1 -12.7 0.66", "27 (4 O) 1.78 1.91 -20.2 -20.3 -21.3 -22.1 0.88", "28 (4 O) 1.84 1.91 -20.6 -20.7 -21.6 -22.1 0.38", "29 (4 O) 1.82 1.88 -15.2 -15.2 -16.1 -17.0 0.51", "30 (4 O) 1.82 1.90 13.4 13.6 14.1 14.6 0.59", "31 (4 O) 1.79 1.88 23.6 23.6 -24.9 -26.0 0.99", "32 (4 O) 1.81 1.85 8.6 8.6 9.1 9.4 0.95", "33 (4 O) 1.82 1.89 18.0 18.1 18.6 19.9 0.21", "34 (4 O) 1.83 1.92 13.2 13.2 13.6 14.8 0.60", "35 (4 O) 1.85 1.87 9.7 9.7 10.1 10.7 0.66", "36 (5 O) 1.89 2.02 12.0 12.0 12.3 13.1 0.34", "37 (5 O) 1.90 1.99 -12.1 -12.1 -12.5 -13.2 0.26", "38 (4 O) 1.83 1.88 -15.5 -15.5 -16.3 -17.3 0.87", "39 (5 O) 1.87 2.05 10.3 10.5 10.8 10.9 0.80", "40 (5 O) 1.87 2.13 12.6 12.7 13.0 14.0 0.28", "41 (4 O) 1.78 1.89 16.2 16.2 17.0 18.0 0.83", "42 (4 O) 1.80 1.89 -14.6 -14.7 -15.4 15.5 0.99", "43 (4 O) 1.83 1.88 11.9 11.9 12.4 12.5 0.70", "44 (5 O) 1.90 2.02 10.2 10.3 10.4 11.1 0.33", "45 (4 O) 1.83 1.89 -18.9 -19.1 -19.8 -21.2 0.19", "46 (4 O) 1.82 1.88 17.1 17.1 17.8 18.8 0.56", "47 (4 O) 1.82 1.87 -13.6 -13.6 -14.0 -15.3 0.93"], "mean_size_of_C_Q_MHz": {"all": {"r²SCAN": 14.6, "LAK": 14.6, "HSE06": 15.2, "semicore r²SCAN": 15.9}, "the 16 with 4 O": {"r²SCAN": 15.7, "LAK": 15.7, "HSE06": 16.4, "semicore r²SCAN": 17.2}, "the 7 with 5 O": {"r²SCAN": 12.4, "LAK": 12.5, "HSE06": 12.8, "semicore r²SCAN": 13.4}}}, "⁶⁷Zn": {"columns": "the atom (and its neighbours), its shortest and longest bonds in Å, C_Q in MHz in r²SCAN, LAK, HSE06 and semicore r²SCAN, and η in r²SCAN", "rows": ["48 (5 O) 1.91 2.41 25.9 26.3 26.0 28.4 0.72", "49 (5 O) 1.91 2.27 16.7 17.1 17.3 16.8 0.42", "50 (4 O) 1.91 2.13 -26.8 -27.1 -28.1 -26.8 0.26", "51 (4 O) 1.91 1.98 16.4 16.8 16.7 16.9 0.48", "52 (4 O) 1.86 2.10 -30.7 -30.8 -32.1 -30.8 0.19", "53 (5 O) 1.95 2.28 -14.1 -14.4 -14.6 -14.3 0.90", "54 (5 O) 2.03 2.18 22.3 23.0 22.6 23.4 0.06", "55 (5 O) 1.95 2.18 19.0 19.6 19.2 20.3 0.84", "56 (4 O) 1.91 2.01 16.9 17.2 17.1 17.9 0.84", "57 (4 O) 1.91 2.01 -18.2 -18.5 -18.9 -18.9 0.76", "58 (4 O) 1.98 2.01 -12.4 -12.6 -13.1 -13.2 0.41", "59 (5 O) 1.99 2.19 -16.5 -16.8 -16.8 -16.7 0.79", "60 (6 O) 2.04 2.46 -12.9 -13.3 -13.1 -12.8 0.87", "61 (4 O) 1.88 2.01 21.4 21.8 21.9 21.9 0.89", "62 (4 O) 1.88 2.23 30.9 31.5 31.4 31.9 0.67", "63 (4 O) 1.95 2.08 -15.7 -16.0 -16.5 -16.6 0.53", "64 (4 O) 1.94 2.05 18.8 19.2 19.3 19.9 0.58", "65 (4 O) 1.97 2.09 34.3 35.2 34.5 36.4 0.41", "66 (4 O) 1.88 2.00 -18.6 -18.8 -19.4 -18.3 0.85", "67 (4 O) 1.97 1.99 -16.7 -16.9 -17.5 -16.9 0.47", "68 (4 O) 1.87 2.09 22.7 23.1 23.1 23.6 0.60", "69 (4 O) 1.97 2.07 24.8 25.3 25.0 26.9 0.30", "70 (5 O) 2.00 2.30 -20.5 -21.0 -21.1 -21.4 0.69", "71 (4 O) 1.94 2.15 33.9 34.6 34.3 35.5 0.41"], "mean_size_of_C_Q_MHz": {"all": {"r²SCAN": 21.1, "LAK": 21.5, "HSE06": 21.7, "semicore r²SCAN": 21.9}, "the 16 with 4 O": {"r²SCAN": 22.5, "LAK": 22.8, "HSE06": 23.1, "semicore r²SCAN": 23.3}, "the 7 with 5 O": {"r²SCAN": 19.3, "LAK": 19.8, "HSE06": 19.7, "semicore r²SCAN": 20.2}}}, "¹⁷O": {"columns": "the atom (and its neighbours), its shortest and longest bonds in Å, C_Q in MHz in r²SCAN, LAK, HSE06 and semicore r²SCAN, and η in r²SCAN", "rows": ["72 (In2GaZn) 1.89 2.25 1.64 1.54 1.76 1.64 0.62", "73 (InGa2) 1.84 2.32 4.02 3.87 4.15 4.03 0.48", "74 (GaZn3) 1.88 2.09 1.92 1.79 2.06 1.93 0.53", "75 (In3Zn) 1.91 2.23 1.25 1.22 1.27 1.23 0.49", "76 (InGaZn) 1.82 2.01 5.74 5.31 5.96 5.74 0.33", "77 (In3Ga) 2.02 2.29 3.19 2.99 3.33 3.19 0.40", "78 (In2Zn) 1.95 2.10 2.95 -2.72 3.22 2.95 0.99", "79 (In2GaZn) 1.87 2.29 -2.11 -1.96 -2.26 -2.12 0.86", "80 (In2GaZn) 1.90 2.27 -3.83 -3.60 -3.99 -3.81 0.29", "81 (GaZn2) 1.79 1.97 4.89 4.54 5.07 4.89 0.30", "82 (GaZn3) 1.88 2.13 2.43 2.22 2.56 2.43 0.79", "83 (In2Ga) 1.85 2.21 5.71 5.43 5.89 5.72 0.23", "84 (InGa2) 1.83 2.11 -3.97 -3.76 -4.11 -3.99 0.92", "85 (In3Ga) 1.85 2.30 -3.19 -3.05 -3.29 -3.19 0.10", "86 (Ga3Zn) 1.85 2.18 -2.40 -2.29 -2.50 -2.41 0.72", "87 (In2GaZn) 1.91 2.54 3.89 3.65 4.03 3.88 0.44", "88 (InGa2) 1.84 2.15 2.46 2.25 2.58 2.46 0.16", "89 (InGaZn) 1.82 2.08 5.58 5.20 5.77 5.58 0.06", "90 (In3Ga) 2.05 2.45 1.82 1.70 1.95 1.82 0.79", "91 (GaZn2) 1.87 1.95 -3.75 -3.57 -3.89 -3.76 0.82", "92 (In2GaZn) 1.88 2.21 1.73 1.70 -1.85 1.74 0.99", "93 (In2GaZn) 1.85 2.38 -1.67 -1.65 -1.68 -1.67 0.14", "94 (InGaZn) 1.84 2.17 -3.68 -3.46 -3.79 -3.70 0.64", "95 (InGa3) 1.84 2.33 3.51 3.31 3.62 3.52 0.27", "96 (In3Ga) 1.92 2.28 -1.66 -1.63 -1.68 -1.67 0.70", "97 (InGaZn) 1.89 2.16 4.06 -3.78 4.30 4.08 0.95", "98 (InGaZn2) 1.86 2.24 2.76 2.62 2.85 2.76 0.81", "99 (In2GaZn) 1.89 2.24 -1.95 -1.81 -2.07 -1.96 0.81", "100 (In2GaZn) 1.90 2.27 -1.41 -1.30 -1.52 -1.43 0.47", "101 (In2Ga2) 2.01 2.34 -1.77 -1.66 -1.87 -1.78 0.61", "102 (In2Zn2) 1.98 2.29 1.69 1.47 1.90 1.70 0.32", "103 (GaZn3) 1.83 2.30 3.05 2.91 3.16 3.05 0.46", "104 (InGaZn2) 1.80 2.23 -2.64 -2.50 -2.75 -2.67 0.74", "105 (InZn3) 1.94 2.23 -2.35 -2.29 -2.31 -2.33 0.33", "106 (In2GaZn) 1.85 2.19 2.23 2.13 2.34 2.24 0.24", "107 (In2Zn2) 1.91 2.26 -1.79 -1.76 -1.80 -1.78 0.38", "108 (InGaZn2) 1.83 2.63 -4.30 -4.08 -4.46 -4.31 0.35", "109 (InGa2) 1.88 2.08 5.51 5.17 5.70 5.53 0.20", "110 (Ga2Zn) 1.83 1.97 4.47 4.17 4.63 4.48 0.47", "111 (In2Ga) 1.85 2.13 3.18 2.86 3.39 3.18 0.37", "112 (InGaZn) 1.82 2.05 5.63 5.23 5.85 5.62 0.19", "113 (In2Zn2) 1.97 2.21 1.10 1.06 1.16 1.11 0.77", "114 (In2Ga) 1.86 2.17 5.45 5.08 5.68 5.46 0.07", "115 (InGaZn) 1.83 2.07 2.99 2.81 -3.13 2.98 0.94", "116 (InGaZn2) 1.88 2.57 3.89 3.58 4.05 3.89 0.50", "117 (Ga3) 1.87 1.93 4.74 4.48 4.90 4.75 0.25", "118 (In3) 2.09 2.11 2.96 2.72 3.14 2.96 0.38", "119 (In2Zn) 1.96 2.11 4.78 4.44 4.99 4.76 0.94", "120 (InGaZn2) 1.81 2.19 2.66 2.53 2.73 2.66 0.99", "121 (In2Zn2) 2.09 2.13 3.73 3.52 3.90 3.73 0.14", "122 (InGaZn2) 1.84 2.20 3.79 3.64 3.90 3.80 0.79", "123 (In2Zn) 1.88 2.09 5.16 4.62 5.46 5.16 0.52", "124 (InGaZn) 1.85 2.19 5.49 5.20 5.66 5.49 0.70", "125 (InZn3) 1.92 2.15 1.03 0.98 1.06 1.03 0.82", "126 (Ga2Zn) 1.85 2.07 2.55 2.34 2.66 2.57 0.90", "127 (Ga3) 1.83 1.99 5.49 5.16 5.65 5.50 0.58", "128 (Ga2Zn) 1.86 2.00 5.28 4.93 5.45 5.29 0.57", "129 (Ga2Zn) 1.83 1.88 5.61 5.30 5.78 5.62 0.52", "130 (In2Ga2) 1.81 2.29 -2.12 -1.98 -2.22 -2.13 0.87", "131 (In2Zn2) 1.98 2.16 -2.55 -2.37 -2.78 -2.56 0.37", "132 (InGaZn) 1.82 2.28 3.59 -3.43 3.76 3.60 1.00", "133 (GaZn3) 1.91 2.03 2.08 1.99 2.16 2.08 0.60", "134 (In2GaZn) 1.92 2.27 1.41 1.27 1.56 1.42 0.28", "135 (In2Zn) 1.86 2.10 4.24 3.99 4.47 4.24 0.74", "136 (In3Zn) 2.06 2.29 4.91 4.68 5.11 4.90 0.48", "137 (In3Ga) 1.84 2.31 2.31 2.17 2.42 2.29 0.64", "138 (In2GaZn) 1.97 2.24 1.96 1.91 -2.01 1.94 0.95", "139 (InGaZn) 1.78 2.11 -4.71 -4.42 -4.93 -4.72 0.69", "140 (InGa) 1.78 2.04 -4.27 -3.95 -4.54 -4.29 0.89", "141 (InGaZn2) 1.88 2.27 -3.80 3.58 -4.02 -3.78 0.98", "142 (InGaZn) 1.83 2.10 5.46 5.04 5.72 5.46 0.44", "143 (In2GaZn) 1.91 2.35 -2.85 -2.72 -3.01 -2.88 0.33", "144 (InGaZn2) 1.90 2.15 3.02 2.88 3.12 3.01 0.47", "145 (InGa2Zn) 1.87 2.24 -2.03 -1.91 -2.15 -2.06 0.72", "146 (In2GaZn) 1.87 2.34 2.30 2.18 2.33 2.30 0.82", "147 (InGa2Zn) 1.88 2.41 4.17 3.91 4.33 4.18 0.31", "148 (In2Ga2) 1.99 2.24 -1.95 1.87 -2.04 -1.95 0.93", "149 (InGaZn) 1.82 2.15 5.06 4.72 5.27 5.06 0.86", "150 (InGaZn) 1.87 2.10 -4.64 -4.38 -4.84 -4.64 0.72", "151 (InGa2Zn) 1.90 2.39 -2.02 -1.95 -2.10 -2.03 0.71", "152 (In2GaZn) 2.12 2.19 -2.05 -1.89 -2.23 -2.05 0.86", "153 (In2GaZn) 1.85 2.52 3.21 3.04 3.32 3.21 0.33", "154 (Ga2Zn2) 1.88 2.01 2.84 2.78 2.90 2.85 0.77", "155 (InGa2Zn) 1.87 2.28 4.56 4.40 4.68 4.57 0.51", "156 (In3Zn) 1.97 2.45 1.81 1.62 2.00 1.83 0.92", "157 (In2Zn2) 2.03 2.39 2.21 2.08 2.38 2.22 0.53", "158 (InGa2) 1.89 2.09 3.81 3.49 4.04 3.82 0.43", "159 (InZn3) 1.93 2.17 -1.77 -1.67 -1.85 -1.76 0.18", "160 (GaZn2) 1.83 1.98 5.70 5.24 5.92 5.70 0.23", "161 (In2GaZn) 1.85 2.46 4.49 4.23 4.69 4.48 0.63", "162 (InGa2) 1.82 2.29 4.45 4.18 4.64 4.47 0.38", "163 (InGa2Zn) 1.92 2.25 -1.73 -1.80 -1.73 -1.74 0.61", "164 (InGaZn2) 1.94 2.14 2.34 2.17 2.47 2.33 0.26", "165 (InGa2) 1.82 2.22 4.98 4.57 5.22 5.00 0.53", "166 (In3) 1.99 2.15 4.74 4.36 5.01 4.75 0.75", "167 (In3Zn) 2.05 2.15 -2.74 -2.58 -2.85 -2.70 0.79"], "mean_size_of_C_Q_MHz": {"all": {"r²SCAN": 3.33, "LAK": 3.12, "HSE06": 3.47, "semicore r²SCAN": 3.33}, "the 37 with 3 metals": {"r²SCAN": 4.53, "LAK": 4.22, "HSE06": 4.72, "semicore r²SCAN": 4.53}, "the 58 with 4 metals": {"r²SCAN": 2.55, "LAK": 2.41, "HSE06": 2.66, "semicore r²SCAN": 2.55}}}, "run_times": ["r²SCAN ground state, with core levels and field gradients, in VASP (168 atoms): 799 s on 16 vCPUs (AMD EPYC).", "LAK ground state, with core levels and field gradients, in VASP (168 atoms): 767 s on 16 vCPUs (AMD EPYC).", "HSE06 ground state, with core levels and field gradients, in VASP (168 atoms): 2,647 s on 16 vCPUs (AMD EPYC).", "semicore r²SCAN ground state, with core levels and field gradients, in VASP (168 atoms): 2,284 s on 16 vCPUs (Intel Xeon)."]}